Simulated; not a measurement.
{"property": "adsorption energy", "adsorbate": "H", "adsorbate_name": "hydrogen atom", "adsorbate_formula": "H", "surface": "bare hexagonal La₂O₃(0001)", "series": ["Adsorption of single atoms on bare hexagonal La₂O₃(0001), changing the element", "Adsorption of H on bare oxides, changing the oxide", "Adsorption of H on hexagonal La₂O₃(0001), changing how the surface is ended"], "definition": "The energy of the slab with one adsorbate, less those of the relaxed clean slab and the free adsorbate, so that a negative one means binding. It has no zero-point, thermal or spin–orbit term.", "method": "Plane-wave PAW DFT, with a dipole correction and Gaussian smearing of 0.01 eV, extrapolated to none. r²SCAN+rVV10 relaxed the slabs at a cutoff of 570 eV with the Γ point. rev-vdW-DF2, RPBE-D3, HSE06-D3 and ωB97M-V are self-consistent single points on those structures, at 510 eV (570 for ωB97M-V). D3 is the dftd3 library's, with zero damping for RPBE and Becke–Johnson damping for HSE06. The free adsorbate is in a box, at Γ. The DFT code's cutoffs are the middle of a smooth edge, and its single points have its search for lower electronic states. Its runs with the adsorbate are spin-polarised, with the total moment held.", "slab": "The slab was cut from the bulk crystal, with 2 layers of five planes, of which the lowest is held. Its back is bare and relaxed. Its cell has 54 O and 36 La, and one adsorbate on one side, which is 0.83 per nm².", "search": "The learned potential PET-MAD with D3 proposed poses from 64 starts and 8 further moves. DFT took a few steps in 5 trials, and went on to relax 3. The search didn't look for reactions with the surface or for sites beneath it, which may lie lower. Starts were put in contact, so a barrier may lie between the gas and a structure here.", "known_errors": "Against 25 measured energies of small molecules on bare MgO, TiO₂ and ZnO, r²SCAN+rVV10 passed our check. It missed them by 0.12 eV on average (20% of their mean), always binding too strongly, and changes between like cases by 0.08 eV (23%). The other methods' errors in the energies were 9% in rev-vdW-DF2, 17% in RPBE-D3, 24% in HSE06-D3 and 19% in ωB97M-V. None of those adsorbates was a radical or a reactive fragment, so this case counts as unchecked. In 76 adsorptions of molecules on silicon and, less often, its oxide and nitride, mostly weak ones, the mean differences from our values corrected to CCSD(T) were 8% (0.05 eV) for r²SCAN+rVV10, 10% for rev-vdW-DF2, 12% for ωB97M-V, 15% for RPBE-D3 and 17% for HSE06-D3. In 70 random cases, two searches that were at least as thorough as this one differed by over 0.05 eV in five (by up to 1.2 eV, or about 50%), and in a sixth only one of them found a minimum with the molecule whole. So a lower structure is missed in a few per cent or more. In 25 cases, 1.3 to 2 times the area moved the energy by 0.02 eV on average (1%), and 0.19 at most. In 27 cases on nine crystalline faces, a slab half as thick again moved it by 0.01 eV on average (1%) and 0.08 at most, but on rutile TiO₂(110) the thickness moved it by up to 0.3 eV (12%).", "adsorption_energy_eV": {"r²SCAN+rVV10": -0.81, "rev-vdW-DF2": -0.87, "RPBE-D3": -0.65, "HSE06-D3": -0.84, "ωB97M-V": -0.53}, "agreement": "The 5 functionals agree on the sign. They span 0.34 eV, or 42% of r²SCAN+rVV10's value.", "the_same_from_half_of_H2_eV": {"r²SCAN+rVV10": 1.53, "rev-vdW-DF2": 1.56, "RPBE-D3": 1.64, "HSE06-D3": 1.42, "ωB97M-V": 1.82}, "in_r²SCAN+rVV10": {"geometry": {"about": "A bond here is a distance within 0.4 Å of the sum of two covalent radii, or 0.3 Å with H.", "binding": "It is bonded to 1 O of the surface. Within the slab 1 La–O bond formed.", "bonds_to_the_surface": {"adsorbate H to surface O (which had bonds to 3 La)": {"ang": [0.97], "bond_index_ICOBI": [0.78]}}, "height_of_its_lowest_H_over_the_outermost_O_ang": 1.4, "largest_move_in_the_slab_but_for_H_ang": {"O": 0.84}, "shortest_distance_to_its_periodic_images_ang": 11.79}, "parts_of_the_energy_eV": {"straining_the_slab": 1.23, "joining_the_two_in_those_shapes": -2.04}, "rVV10's_term_within_the_whole_eV": -0.07, "bader_charges_e": {"net_on_the_adsorbate's_atoms": 0.52, "at_its_closest_bonds_before_and_after": {"surface O (which had bonds to 3 La)": [-1.38, -1.39]}}, "shift_of_the_vacuum_level_on_adsorption_eV": 0.62, "moments_muB": {"free_adsorbate": 1.0, "clean_slab": 0.0, "slab_with_the_adsorbate": 1.0, "of_which_on_the_adsorbate_by_hirshfeld": 0.06, "largest_on_an_atom_of_the_slab": {"La": 0.32}}, "vibrations": {"about": "Harmonic and unscaled. The slab is fixed. Modes against the surface are rough, and those under 100 cm⁻¹ aren't listed.", "adsorbed_per_cm": [3555, 571, 469], "change_of_zero_point_energy_on_adsorption_eV": 0.28}, "other_relaxed_structures": [{"binding": "It is bonded to 1 O of the surface.", "closest_bonds": ["adsorbate H to surface O (which had bonds to 3 La), 0.97 Å"], "energy_from_the_same_zero_eV": -0.76}, {"binding": "It is bonded to 3 La and 1 O of the surface. Within the slab 1 La–O bond formed.", "closest_bonds": ["adsorbate H to surface O (which had bonds to 6 La), 1.00 Å", "adsorbate H to surface La (which had bonds to 6 O), 2.56 Å"], "energy_from_the_same_zero_eV": -0.58}], "structure": {"about": "In Å, from the slab's nearest atom, with z along the outward normal.", "cell_ang": [[11.786, 0.0, 0.0], [-5.893, 10.207, 0.0], [0.0, 0.0, 27.0]], "adsorbate": ["H 0.23 -0.01 0.94"], "nearest_atoms_of_the_slab": ["O 0.00 0.00 0.00", "La 2.04 -1.19 -1.05", "La 0.06 2.36 -1.01", "La -1.98 -1.17 -1.03", "O 1.68 1.22 -2.48", "O 0.04 -2.10 -2.40", "O 2.00 -3.40 -0.45", "O -1.83 1.05 -2.46", "O 2.02 3.45 -0.40", "O -1.91 -3.40 -0.42"]}}, "orbital_levels_from_the_vacuum_eV": {"about": "A thin slab's edges differ from a thick crystal's, and may be those of either face. An empty level within 1.2 eV of the vacuum is left out.", "r²SCAN+rVV10": {"clean_slab_over_the_whole_zone": {"highest_filled": -5.74, "lowest_empty": -1.34}, "free_adsorbate": {"highest_filled": -7.98}, "clean_slab_on_the_mesh": {"highest_filled": -5.81, "lowest_empty": -1.34}, "with_the_adsorbate_on_the_mesh": {"highest_filled": -2.67, "lowest_empty": -2.02, "shares_of_those_on_the_adsorbate": [0.23, 0.01]}}, "HSE06": {"clean_slab_over_the_whole_zone": {"highest_filled": -6.36}, "free_adsorbate": {"highest_filled": -8.71}, "clean_slab_on_the_mesh": {"highest_filled": -6.44}, "with_the_adsorbate_on_the_mesh": {"highest_filled": -2.62, "lowest_empty": -1.82, "shares_of_those_on_the_adsorbate": [0.25, 0.15]}}}, "runs_below": "They are those on the slab with its adsorbate, and any that ran out of memory. The references' had like inputs, and are left out with their warnings. The first steps were stopped after six on purpose, which the DFT code can call a failure.", "run_times": ["search for poses with the learned potential PET-MAD-S 1.6.0 and D3 (91 atoms): 477 s on 16 vCPUs (AMD EPYC).", "r²SCAN+rVV10 first steps from several poses in the DFT code, 2 runs (91 atoms): 387 to 928 s each on 8 vCPUs (Intel Xeon).", "r²SCAN+rVV10 relaxation, 3 runs (91 atoms): 104 to 268 s each on 8 vCPUs (AMD EPYC).", "r²SCAN+rVV10 forces at displaced structures, for vibrations, in the DFT code (91 atoms): 347 s on 8 vCPUs (AMD EPYC).", "r²SCAN+rVV10 single point, 3 runs (91 atoms): 129 to 286 s each on 8 vCPUs (AMD EPYC).", "rev-vdW-DF2 and RPBE single points (91 atoms): 246 s on 8 vCPUs (Intel Xeon).", "HSE06 single point (91 atoms): 19 s on one H200.", "ωB97M-V single point (91 atoms): 86 s on one H200."]}